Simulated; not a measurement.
{"reaction": "[VOF₂(HF)₂(H₂O)]⁺ + e⁻ ⇌ [VF₄(H₂O)₂]", "what": "Reduction of V(V) with 4 × fluoride, at a net charge of +1, to V(IV), with no proton", "ligand": {"name": "fluoride", "as_a_neutral_molecule": "HF", "SMILES_without_its_movable_protons,_and_with_its_donors_numbered": "[F-:1]"}, "about": "An equilibrium in water at 25 °C and infinite dilution, of the sort that decides what wet etches, cleans and polishes dissolve and keep in solution. A complex here has one central atom, and is given in its lowest form found, with whatever number of bound waters that has. Ions and ligands are crossed to fill series, so many of these species would really precipitate, polymerise or react further, or form too slowly to be seen, and none of that is considered.", "series": ["Reduction of M(V) with 4 × fluoride, at a net charge of +1, to M(IV), with no proton", "Reduction of V(V) with 4 × L, at a net charge of +1, to V(IV), with no proton", "Reduction of V(V) with n × fluoride, at a net charge of +1, to V(IV), with no proton", "Reduction of V(V) with 4 × fluoride, at a net charge of q, to V(IV), with no proton"], "method": {"solvent": "There are two models of the water, both inside a continuum. The fuller one gives each solute 12 explicit outer waters, beyond any that are bound to its centre. The other has no outer waters. The continuum has no hydrogen bonds, and hydrates small or highly charged ions too weakly, so without outer waters a reaction that neutralises charge is often too favourable by many powers of ten.", "structures": "The learned potential OrbMol-v2, with a cheap continuum and corrections from DFT, searched the number of bound waters, the donors, the protons' places, the shape and the conformation. The lowest forms were then relaxed in B3LYP-D4 by PySCF, in C-PCM water with SMD's radii, with def2-SVP on H to F, def2-TZVP on heavier atoms (less the main groups' f functions), and diffuse functions on N, chalcogens and halogens. They were ranked by their free energy in ωB97M-V, the main method, less 8 kJ/mol for each bound water, which is our estimate of its gain from outer waters. The lowest was given outer waters, as were any close second and any likely form with one or two more bound waters, which may last only among outer ones. The lowest of those was then taken, by that method and the potential's vibrations, or by DFT's own where those were in doubt. It's used in every method. The model with no outer waters uses the form from which that cluster was begun, which needn't be its own lowest. Except under its clusters, a species is described below as it is with no outer waters.", "outer_waters": "The learned potential searched about 250 arrangements of the outer waters on that form, and B3LYP-D4 relaxed the whole of the likeliest cluster in which the solute keeps its protons and ligands. Its vibrations are from one-sided differences of DFT's forces, less the potential's estimate of their anharmonic error. A solute X has the chemical potential of X(H₂O)₁₂, less that of (H₂O)₁₂ at a twelfth of the liquid's concentration. One minimum so stands for the liquid's many arrangements. Bound waters may come off as it relaxes, which leaves more than 12 outer ones, and those further ones are subtracted at water's own chemical potential. The solute's conformation isn't searched again among the waters, so it may keep an inner hydrogen bond that they would really open. A free ligand, or an ion with only water's ligands, usually has the mean of two or three independent searches. Any CCSD(T) value with outer waters is ωB97M-V's, plus what CCSD(T) changes in the reaction without them, in which each proton is for this counted as H₃O⁺ less H₂O. There is none if a species has another form among the waters.", "free_energies": "All methods share the terms for nuclear motion: a rigid rotor with B3LYP-D4's unscaled harmonic vibrations, from differences of its forces, with Grimme's free-rotor entropy for modes under about 100 cm⁻¹. Small imaginary wavenumbers, which waters' nearly free turns often give, count as real. The terms include the spin's multiplicity and the symmetry number, which for a complex and its clusters is that of its donors on the nearest ideal polyhedron, halved if it's chiral and its ligand isn't. A linear complex has the whole molecule's, if that is larger. Other forms, conformers and orbital degeneracy aren't counted. Solutes are at 1 mol/L, and water is the pure liquid.", "stand_ins": "So it searched again, with a closed-shell element standing in for the centre, for the outer waters of [VOF₂(HF)₂(H₂O)]⁺. DFT relaxed both results with the real element, and the second was taken if it was clearly lower or a new form.", "energies": "Final energies are single points by PySCF, in the def2-TZVPD basis with density fitting, in SMD's continuum of water at 25 °C, with SMD18's radii for Br and I and at least 2 Å for each metal. Elements past Kr have def2's scalar-relativistic core potentials, and there is no other relativity, no spin–orbit coupling and no counterpoise correction. The second continuum is C-PCM, with 1.2 times the van der Waals radii (1.32 Å for H, and at least 2.4 Å for metals) and no surface tensions. The values in a vacuum are on the same structures. There most ions with two or more negative charges don't bind their last electrons, which only the basis holds in. Open shells are unrestricted. Several fillings of the centre's open shell were tried where its levels lie close.", "water": "With outer waters, a water molecule's chemical potential is the step from (H₂O)₁₂ to (H₂O)₁₃, by the means of about 16 searches of each. Without them, it's that of one molecule in the continuum, at 55.34 mol/L.", "protons": "With outer waters, the proton's chemical potential is calculated, as the step from (H₂O)₁₂ to H⁺(H₂O)₁₂. Without them it isn't calculated: its hydration free energy is −1112.5 kJ/mol, which Tissandier and colleagues derived from measurements (as given by Kelly, Cramer and Truhlar, J. Phys. Chem. B 111, 408).", "electrons": "The electron is at the standard hydrogen electrode, with H₂ gas at 1 bar calculated in the same method.", "properties": "Charges, spins and Wiberg's bond orders are of ωB97M-V's orbitals in SMD, in intrinsic atomic orbitals that are built on the free atoms' Hartree–Fock orbitals. The frontier levels are that calculation's too, where the lowest empty one is often a diffuse state, and the dipole is about the centre of mass.", "tests": "Of 464 species that were searched again with twice the starts, 13 came out over 14 kJ/mol lower with outer waters, which is 2.5 powers of ten in a constant, and 13 as much higher. The largest fall was 25 kJ/mol. Of 925 searches of outer waters on ions that had several, 1 ended over 25 kJ/mol above their middle one, or the lower of two. Such a stray is left out, but wouldn't be noticed in a complex with a ligand, which nearly always has only one. In 189 reactions with no outer waters, ωB97M-V/def2-QZVPPD was 2.9 kJ/mol from the main method on average (4.2% of their free energies' mean size). In 189 reactions with no outer waters, ωB97M-V by Psi4 was 0.9 kJ/mol from the main method on average (1.3% of their free energies' mean size).", "runs": "The runs below include those on rival forms, whose warnings needn't apply to the forms that are used."}, "no_value_with_outer_waters": "No cluster of [VOF₂(HF)₂(H₂O)]⁺ lasted in DFT: in 5 attempts, a hydroxide or hydronium ion split off.", "results": [{"model": "with no outer waters", "equation": "[VOF₂(HF)₂(H₂O)]⁺ + e⁻ ⇌ [VF₄(H₂O)₂]", "known_error": "Against 76 potentials that were measured, or follow from measured constants, ωB97M-V's values with no outer waters were 0.47 V off on average (83% of their mean size), with a mean error of +0.43. The other methods' average misses were: PBE0-D3(BJ) 0.36, r²SCAN-D4 0.27, LC-ωPBE-D3(BJ) 0.44, CCSD(T) 0.29 (on 12). Between like-charged cases that differ only in the ion or the ligand, the 104 changes were off by 29% of their measured mean size, and 99% of the 83 of 0.2 V or more had the right sign. Within one oxidation state, the 46 changes were off by 18% of their measured mean size, and 100% of the 35 of 0.2 V or more had the right sign. The check of ωB97M-V, whose marks were 0.3 V, 50% and 85%, was missed. For the 4 with this case's charges, the mean error was +0.48. Too few have this ion or this ligand to give an error for those.", "standard potential against the hydrogen electrode, in V": {"ωB97M-V": 3.04, "PBE0-D3(BJ)": 2.81, "r²SCAN-D4": 2.37, "LC-ωPBE-D3(BJ)": 2.89}, "agreement": "The 4 methods agree in sign, and span 0.67, or 22% of ωB97M-V's value. They share the structures and the model of the water, whose errors aren't in that spread.", "in_another_continuum": {"ωB97M-V in C-PCM": 3.25}}], "free_energy's_parts_kJ_per_mol, with H₂ as the reductant": {"ωB97M-V energy in a vacuum": 591.7, "ωB97M-V SMD solvation": 232.4, "the protons' cited hydration": -1112.5, "B3LYP-D4 nuclear motion, with spin and symmetry": -4.8, "total with no outer waters": -293.2}, "species": [{"species": "[VOF₂(HF)₂(H₂O)]⁺", "spin": "singlet", "coordination_number": 6, "shape": "distorted octahedral", "opposite_each_other": ["F and HF", "HF and O"], "bonds_to_the_centre": [{"donor": "F", "B3LYP-D4_lengths_Å": [1.729, 1.742], "ωB97M-V_bond_orders": [0.88, 0.83]}, {"donor": "HF", "B3LYP-D4_lengths_Å": [2.228, 2.387], "ωB97M-V_bond_orders": [0.17, 0.09]}, {"donor": "O", "B3LYP-D4_lengths_Å": [1.542], "ωB97M-V_bond_orders": [2.27]}, {"donor": "H₂O", "B3LYP-D4_lengths_Å": [1.959], "ωB97M-V_bond_orders": [0.46]}], "ωB97M-V_charges_e": {"V": 1.61, "F, on average": -0.41, "HF, on average": 0.08, "O": -0.25, "H₂O": 0.3}, "most_positive_proton": {"on": "F", "ωB97M-V_charge_e": 0.534, "B3LYP-D4_bond_length_Å": 0.947}, "ωB97M-V_levels_eV": {"highest filled": -13.799, "lowest empty": -2.323}, "ωB97M-V_dipole_D": 11.91, "ωB97M-V_SMD_solvation_energy_kJ_per_mol": -354.0, "B3LYP-D4_zero_point_energy_kJ_per_mol": 145.6, "symmetry_number": 0.5, "searched": {"relaxations by the learned potential": 352, "constitutions ranked by DFT": 20, "forms that DFT began to relax": 11}, "B3LYP-D4_harmonic_wavenumbers_cm⁻¹": "44i 92 113 125 161 178 190 205 211 232 243 256 283 319 331 466 501 607 689 711 721 1132 1550 3669 3751 3752 3804", "B3LYP-D4_atoms_Å": "V 0.000 0.000 0.000; F 1.313 -0.459 1.048; F 1.844 0.392 -1.465; F 0.771 1.958 0.732; F -0.159 -1.441 -0.942; O -1.243 -0.004 0.913; O -0.711 1.212 -1.365; H 2.655 0.729 -1.120; H 0.345 2.747 0.428; H -1.559 1.683 -1.261; H -0.194 1.618 -2.088"}, {"species": "[VF₄(H₂O)₂]", "spin": "doublet", "spins_tried": ["doublet"], "ωB97M-V_⟨S²⟩": 0.754, "coordination_number": 6, "shape": "octahedral", "opposite_each_other": ["F and F", "F and H₂O", "F and H₂O"], "bonds_to_the_centre": [{"donor": "F", "B3LYP-D4_lengths_Å": [1.769, 1.77, 1.796, 1.797], "ωB97M-V_bond_orders": [0.79, 0.79, 0.73, 0.73]}, {"donor": "H₂O", "B3LYP-D4_lengths_Å": [2.148, 2.148], "ωB97M-V_bond_orders": [0.27, 0.27]}], "ωB97M-V_charges_e": {"V": 1.71, "F, on average": -0.51, "H₂O, on average": 0.16}, "ωB97M-V_spin_on_the_centre": 0.96, "most_positive_proton": {"on": "O", "ωB97M-V_charge_e": 0.441, "B3LYP-D4_bond_length_Å": 0.972}, "ωB97M-V_levels_eV": {"highest filled": -10.884, "lowest empty": -1.442}, "ωB97M-V_dipole_D": 12.54, "ωB97M-V_SMD_solvation_energy_kJ_per_mol": -121.6, "B3LYP-D4_zero_point_energy_kJ_per_mol": 153.1, "symmetry_number": 2, "searched": {"relaxations by the learned potential": 176, "constitutions ranked by DFT": 6, "forms that DFT began to relax": 6}, "B3LYP-D4_harmonic_wavenumbers_cm⁻¹": "32 79 123 134 159 212 222 225 235 259 274 322 331 448 472 604 605 612 640 649 702 1577 1585 3736 3738 3809 3810", "B3LYP-D4_atoms_Å": "V 0.000 0.000 0.000; F 1.032 -0.207 -1.455; F 0.707 -1.304 0.964; F 1.018 1.344 0.621; F -1.257 0.999 -0.745; O -1.246 -1.595 -0.721; O -1.244 0.217 1.738; H -1.329 -0.573 2.299; H -1.285 -2.389 -0.161; H -2.151 0.527 1.575; H -2.169 -1.357 -0.914", "its_clusters_with_outer_waters": [{"hydrogen_bonds_given_to_the_outer_waters": 4, "hydrogen_bonds_taken_from_them": 3, "ωB97M-V_charge_on_them_e": 0.28, "B3LYP-D4_bonds_to_the_centre_Å": {"F": [1.773, 1.773, 1.815, 1.865], "H₂O": [2.046, 2.083]}, "ωB97M-V_chemical_potential_less_that_with_no_outer_waters_kJ_per_mol": -11.9}], "the_first_cluster's_B3LYP-D4_atoms_Å": "V 0.000 0.000 0.000; F 0.853 0.815 -1.378; F 1.266 -1.203 0.303; F 0.720 1.224 1.208; F -1.519 0.894 -0.196; O -0.796 -1.386 -1.278; O -0.982 -0.929 1.584; H -0.660 -1.867 1.770; H -0.589 -2.334 -1.001; H -1.980 -0.964 1.508; H -1.805 -1.372 -1.305; O -3.688 1.781 2.177; H -4.238 1.998 2.945; H -2.768 2.044 2.434; O -1.119 2.535 2.821; H -0.895 2.264 3.725; H -0.464 2.073 2.259; O -3.624 -0.800 1.441; H -4.114 -1.345 2.074; H -3.730 0.144 1.744; O -0.891 -3.174 4.849; H -1.674 -3.460 5.342; H -0.948 -2.189 4.785; O -0.057 -3.318 2.188; H -0.491 -3.481 3.053; H 0.881 -3.090 2.432; O -3.216 -4.389 -0.998; H -3.412 -4.916 -1.789; H -3.736 -4.800 -0.289; O 1.890 0.116 3.540; H 1.632 0.527 2.693; H 1.030 -0.017 3.993; O 2.408 -2.598 3.078; H 2.292 -2.994 3.973; H 2.284 -1.630 3.217; O -3.425 -1.588 -1.214; H -3.613 -1.287 -0.296; H -3.462 -2.569 -1.166; O -0.751 -0.480 4.350; H -0.933 -0.477 3.385; H -1.358 0.171 4.733; O -0.493 -3.889 -0.497; H -1.426 -4.171 -0.620; H -0.368 -3.813 0.476; O 1.720 -3.789 5.505; H 0.761 -3.589 5.392; H 1.984 -3.315 6.308"}], "run_times": ["a search by a learned potential (OrbMol-v2, with a cheap continuum), with single points by B3LYP-D4 in C-PCM water in PySCF, 2 runs (3 to 14 atoms): 18 to 165 s each on 8 vCPUs (AMD EPYC).", "relaxation of the likeliest forms by B3LYP-D4 in C-PCM water, in PySCF, 3 runs (14 to 17 atoms): 206 to 536 s each on 8 vCPUs (AMD EPYC, Intel Xeon).", "a search by a learned potential (OrbMol-v2, with a cheap continuum), with single points and forces by B3LYP-D4 in C-PCM water in PySCF, 2 runs (14 to 17 atoms): 163 to 301 s each on 8 vCPUs (Intel Xeon).", "relaxation of the likeliest forms by B3LYP-D4 in C-PCM water, in PySCF (3 atoms): 17 s on 4 vCPUs (AMD EPYC).", "vibrations by B3LYP-D4 in C-PCM water, in PySCF, 3 runs (2 to 11 atoms): 5 to 267 s each on 4 vCPUs (AMD EPYC).", "def2-TZVPD single points in PySCF, in four functionals in SMD water, and in ωB97M-V also in C-PCM and a vacuum, 6 runs (2 to 11 atoms): 5 to 344 s each on 4 vCPUs (AMD EPYC).", "a search for forms with more bound waters by a learned potential (OrbMol-v2, with a cheap continuum), with single points by B3LYP-D4 in C-PCM water in PySCF (14 atoms): 36 s on 8 vCPUs (AMD EPYC).", "a search of outer waters by a learned potential (OrbMol-v2, with a cheap continuum), 3 runs (47 to 50 atoms): 851 to 1,063 s each on 32 vCPUs (AMD EPYC).", "relaxation with outer waters by B3LYP-D4 in C-PCM water, in PySCF, 5 runs (47 to 50 atoms): 361 to 1,500 s each on 16 vCPUs (AMD EPYC, Intel Xeon).", "a search of outer waters by a learned potential (OrbMol-v2, with a cheap continuum), with a closed-shell stand-in for the centre, 2 runs (47 to 50 atoms): 1,036 to 1,403 s each on 32 vCPUs (AMD EPYC).", "vibrations by B3LYP-D4 in C-PCM water, in PySCF (11 atoms): 105 s on 16 vCPUs (AMD EPYC).", "vibrations with outer waters by B3LYP-D4 in C-PCM water, in PySCF, 2 runs (47 atoms): 2,129 to 2,625 s each on 32 vCPUs (AMD EPYC, Intel Xeon).", "def2-TZVPD single points in PySCF, in three functionals in SMD water (47 atoms): 1,352 s on 16 vCPUs (AMD EPYC).", "relaxation by B3LYP-D4 in C-PCM water, in PySCF (2 atoms): 17 s on 4 vCPUs (AMD EPYC)."]}